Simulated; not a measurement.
{"formula": "PdSe", "space_group": "P4_2/mbc", "property": "point defect", "of": {"defect": "N on Se's site", "site": ["Se", "8g", 0.4036, 0.9036, 0.25]}, "method": {"name": "HSE06 supercell at one k-point, with the atoms held where r²SCAN left them after a search in PBEsol, and corrected for its size", "program": "VASP 6.6.1, with our DFT code for the band gap and the permittivities, and pydefect 0.10.1 for the correction", "known_error": "Only two deep acceptors' levels were checked, which were 0.06 and 0.13 eV deeper than measured."}, "notes": ["Only the nearest neighbours are listed, so longer bonds may be left out."], "caution": "Some of these results are doubtful; see the notes after them.", "values": {"host_band_gap_eV": 0.92, "stable_charges": [1, 0, -1], "transition_levels": [{"charges": "+1/0", "above_valence_band_eV": 0.23, "below_conduction_band_eV": 0.68}, {"charges": "0/-1", "above_valence_band_eV": 0.48, "below_conduction_band_eV": 0.44}]}, "structure": {"cell": {"a": 11.688, "c": 7.057}, "sites": [["Pd", "8g", 0.1128, 0.6128, 0.25], ["Pd", "8h", 0.0448, 0.1303, 0], ["Pd", "8h", 0.2314, 0.3578, 0], ["Se", "8g", 0.4036, 0.9036, 0.25], ["Se", "16i", 0.1103, 0.823, 0.2245]], "relaxed_in": "r²SCAN", "starting_structure": "a measured one from the Crystallography Open Database"}, "ground_state": {"method": "r²SCAN", "program": "our DFT code", "energy_above_hull_meV_per_atom": 0, "magnetic_order": "none"}, "notes_on_the_results": {"notes": ["Charges from +1 to −1 were calculated, in a supercell of 96 atoms whose images lie 13.7 Å apart. There, at one mean-value k-point, away from Γ, VASP relaxed eleven defect structures with PBEsol, and then, with r²SCAN, the best at each charge that the defect held. A relaxation stops, often at its first step in the second functional, once it is predicted to gain under 4 meV more in the first or 8 meV in the second, and that gain is counted. One that runs out of steps may have up to 50 meV left. The size correction (after Kumagai and Oba) uses a static permittivity of 20 to 21 by axis, from our DFT code's perturbation theory with r²SCAN. That functional gives this crystal a direct gap of only 0.50 eV, so the permittivity is a rough one, from a coarse k-mesh that avoids the points of high symmetry. Of two sites it is on the one that is lowest at a charge of −1, by 0.35 eV in PBEsol. Its other charges were started only there, and on another site its levels may differ.", "VASP then ran HSE06 on three of the defect's structures and on the perfect cell, with the atoms held. Those are the states that were stable in r²SCAN or might become so, and the hybrid hasn't tested any other charge. The valence-band top is the perfect cell's highest level, moved by r²SCAN's step from its k-point to the true top, and the gap of 0.9 eV is HSE06's by our DFT code.", "As the Fermi level rises through the gap, the defect's charge goes from +1 to 0, then −1. (+1/0) lies 0.23 eV above the valence-band top and 0.68 eV below the conduction-band bottom. (0/−1) lies 0.48 eV above the valence-band top and 0.44 eV below the conduction-band bottom.", "Counting from the valence-band top, the study from r²SCAN's energies, in the same gap, has (+1/0) at 0.53 eV; (0/−1) at 0.66 eV.", "At a charge of −1, it has 4 Pd at 2.05 to 2.12 Å, where Se had 4 Pd at 2.43 to 2.45 Å. At a charge of 0, with one unpaired electron and 46% of the atoms' spin on one Se and one N, it has 4 Pd at 2.04 Å, where Se had 4 Pd at 2.43 to 2.45 Å. At a charge of +1, it has 4 Pd at 2.04 Å, where Se had 4 Pd at 2.43 to 2.45 Å.", "Not every starting structure settled in the search for a distortion that traps an electron at a charge of +1, so a lower state at a charge of 0 may have been missed.", "Another form of this crystal is 1 meV per atom lower, so this one may be unstable to a distortion that this supercell can't hold.", "The remaining notes are on the crystal's structure and ground state.", "In r²SCAN, a gap as narrow as this crystal's is often half the real one, or less."]}, "run_times": {"this_property": ["Our DFT code, r²SCAN single point (48 atoms, 12 k-points): 3.4 min on 4 vCPUs (AMD EPYC 7R43).", "Our DFT code, HSE06 single point with band energies (48 atoms, 4 k-points, bands at 6 k-points): 9.0 min on 32 vCPUs (AMD EPYC).", "Our DFT code, HSE06 single point (48 atoms, 4 k-points): 3.1 min on 32 vCPUs (AMD EPYC).", "Our DFT code, r²SCAN single point with band energies (48 atoms, 36 k-points, bands at 4 k-points): 2.7 min on 4 vCPUs (Intel Xeon Platinum 8259CL).", "Our DFT code, r²SCAN DFPT permittivity and Born charges with their ground state (48 atoms, 8 k-points): 33 min on 16 vCPUs (AMD EPYC).", "Our DFT code, r²SCAN DFPT Γ-point phonons with their ground state (48 atoms, 8 k-points): 13 min on one H100 GPU.", "pydefect, finite-size charge corrections, 12 runs: 2 to 3 s each on 4 vCPUs (AMD EPYC), summing to 27 s.", "Its runs, timed or not, include those on the perfect crystal, and the semilocal search for the defect's structures."]}}